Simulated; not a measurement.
{"material": "amorphous SiO₂/largely crystalline HfO₂ with an oxide layer of 75% Ba and 25% Sr", "family": "dipole layers between amorphous silica and largely crystalline hafnia", "design": {"dopant": "Sr", "codopant": "Ba", "share": 75}, "added_cations_1e14_per_cm2": {"Ba": 5.44, "Sr": 1.81}, "method": "Learned potentials made this structure. NEP89 quenched the two films, and PET-MAD relaxed them, and then, with every mass set to 25 u, melted the middle of the stack at 5000 K, held it at 3200 K for 4.5 ps, cooled it to 1400 K in 9 ps and then to 100 K, and relaxed it. r²SCAN at 500 eV (PAW, Γ point, dipole correction) then relaxed it for up to 12 steps, towards 0.12 eV/Å. Atoms tagged 0 stayed where the potentials put them, and those tagged 2 moved as one body. The undoped stacks' and crystalline oxides' values were calculated beforehand in the DFT code, with the same PAW files. A threshold shift is the vacuum step of a blank, which is the same stack with a layer of HfO₂, less this stack's.", "check_against_measurements": "This method missed its check: for six elements, differences between mean shifts were 0.32 V off, where 0.25 was allowed and predicting no change gives 0.44. That supports a large change's direction, and not its size. The other quantities are unchecked. No measured shift was compared for Ba. Measured with Sr alone, in other stacks: the most negative of five caps of unknown dose (Kirsch et al., Applied Physics Letters, 2008), whose shifts were 0.25 to 0.6 V in size (Sivasubramani et al., VLSI Symposium 2007).", "limits": "There is no silicon channel, gate metal or fixed charge, and the layer was put at the interface by hand. The potentials have no explicit long-range electrostatics. PET-MAD's energies favour large dipoles more than r²SCAN's do, so it probably exaggerates differences between layers. The slab's free faces can set its gap. The melt's height is fixed by an assumed volume for each oxide, which the added thickness mostly repeats.", "note": "This is one small glass. Its step scatters from glass to glass by 0.6 to 1.2 V, depending on the layer, so only the mean of many is a prediction. A state's shares are as the DFT code divides it among the atoms, and another division would give other shares.", "zero_of_the_shifts": "The blank only adds HfO₂ to HfO₂, which should shift nothing, yet its vacuum step lies 0.26 ± 0.05 V from that of the stack with no layer, for an unknown cause. So the zero of these shifts is unsure by about that much, and those from the blank were mostly more negative than the measured ones.", "threshold_shift_of_all_cells_V": {"mean": -1.369, "standard_error": 0.078, "cells": 128, "mean_from_the_stack_with_no_layer": -1.104}, "r2SCAN": {"vacuum_step_hafnia_less_silica_eV": 0.191, "slab_gap_eV": 3.662, "highest_filled_state_shares": {"O": 0.85, "Si": 0.0, "Hf": 0.0, "Ba": 0.13, "Sr": 0.02}, "lowest_empty_state_shares": {"O": 0.7, "Si": 0.23, "Hf": 0.0, "Ba": 0.05, "Sr": 0.02}, "threshold_shift_V": -1.886, "largest_force_left_eV_per_angstrom": 0.117, "dopants": {"Ba": {"effective_coordination_number": 5.51, "oxygen_bond_angstrom": 2.684, "share_of_its_oxygens_on_Si": 0.57, "share_of_its_oxygens_on_Hf": 0.61}, "Sr": {"effective_coordination_number": 5.59, "oxygen_bond_angstrom": 2.585, "share_of_its_oxygens_on_Si": 0.58, "share_of_its_oxygens_on_Hf": 0.33}}, "Si_O_Si_bridges": 41, "oxygens_on_one_Si": 14, "O_O_bonds": 0}, "structure_from_the_learned_potentials": {"cell_angstrom": [10.5, 10.5, 30.0], "elements": "O O O O O Si Si O O O O O O O Si O O Si O O O Si Si Si Si O O Si O O O Si O Si O O O O O O O Si O O O Si O Si O O Si Si O O Si O Si O O Si Si O O O Si O Si O O Si O Si O O O O Hf Hf O Hf Hf O O O O O O O O Hf O O Hf Hf O Hf O Hf Hf O O O Hf O Hf Hf O Hf O Hf O O O O Hf O Hf Hf O Hf O Hf O Hf O O O O O O O O O O O O O O O Hf Hf Hf O O O Ba Sr Ba O O Ba Ba O Sr O Ba O Ba O O", "tags": "0001000011000001111000010111010011111001001001101011111011010011100111102112122122111112222121222111112112221121221212221112111222121122212121121111111111111111", "positions_angstrom": [[8.595, 2.858, 5.405], [7.49, 2.323, 7.715], [4.572, 2.184, 8.0], [2.874, 2.723, 13.234], [8.938, 7.068, 8.657], [7.246, 3.088, 6.306], [4.482, 1.883, 6.411], [7.182, 4.684, 6.589], [7.538, 3.754, 11.826], [1.969, 0.345, 17.626], [0.291, 10.341, 8.07], [3.583, 8.041, 5.953], [9.866, 8.601, 6.364], [5.073, 6.066, 6.518], [10.054, 2.414, 6.007], [10.167, 4.784, 11.873], [2.253, 5.232, 12.598], [4.093, 2.634, 9.486], [3.198, 1.217, 9.848], [5.875, 2.416, 5.726], [7.478, 7.368, 6.555], [3.532, 6.531, 6.557], [8.811, 2.454, 8.638], [2.327, 5.348, 17.085], [6.568, 6.095, 7.092], [8.921, 3.744, 9.641], [2.294, 9.308, 10.569], [5.951, 3.248, 11.78], [2.935, 6.519, 8.078], [3.436, 4.147, 9.743], [10.207, 0.818, 5.669], [3.209, 9.513, 6.541], [4.823, 4.336, 12.135], [0.869, 9.002, 11.304], [0.732, 9.996, 12.532], [5.493, 2.633, 10.339], [9.003, 1.142, 9.587], [2.65, 5.409, 5.744], [6.499, 6.269, 8.713], [4.309, 4.716, 14.527], [4.184, 0.282, 6.166], [2.167, 3.931, 6.285], [1.288, 5.752, 10.075], [8.343, 9.506, 8.182], [10.048, 2.59, 7.617], [7.624, 6.937, 9.672], [5.935, 2.069, 12.868], [9.527, 10.202, 9.08], [8.189, 6.039, 10.878], [0.786, 3.398, 5.581], [3.536, 4.196, 13.185], [1.206, 10.457, 16.184], [10.073, 9.262, 10.301], [4.859, 9.734, 10.096], [1.036, 5.784, 11.691], [2.064, 4.099, 7.919], [3.368, 10.069, 9.583], [0.858, 5.946, 16.907], [1.741, 9.798, 5.945], [8.728, 4.53, 11.042], [8.673, 8.107, 7.388], [3.147, 9.31, 8.143], [0.711, 7.409, 11.869], [0.25, 9.259, 16.745], [5.808, 9.063, 11.258], [3.262, 2.797, 5.88], [2.335, 5.307, 8.99], [6.977, 8.188, 10.456], [2.332, 10.218, 15.051], [6.664, 0.667, 13.303], [6.763, 10.252, 11.903], [0.245, 10.005, 6.48], [3.766, 2.75, 24.528], [7.576, 6.317, 20.66], [7.573, 9.729, 20.618], [1.325, 2.749, 24.589], [8.887, 0.846, 20.416], [2.474, 4.499, 24.163], [8.974, 7.998, 22.574], [0.81, 9.581, 18.88], [10.386, 6.248, 23.064], [9.015, 9.754, 24.524], [4.857, 6.191, 20.876], [5.814, 2.941, 16.992], [2.069, 7.919, 18.895], [4.803, 9.745, 20.931], [9.949, 0.627, 18.758], [9.014, 2.753, 24.527], [6.573, 2.751, 24.581], [2.473, 0.999, 24.162], [6.254, 1.001, 22.763], [7.228, 4.219, 19.367], [7.72, 4.5, 24.156], [5.943, 2.737, 19.003], [1.324, 9.747, 24.587], [10.387, 2.75, 23.058], [8.977, 1.007, 22.571], [3.453, 4.54, 20.408], [3.472, 1.067, 20.516], [7.37, 7.976, 18.774], [4.675, 1.009, 18.936], [4.858, 7.96, 19.027], [2.473, 7.998, 24.164], [2.301, 9.954, 20.314], [4.876, 4.665, 16.48], [5.135, 6.251, 23.054], [6.25, 4.501, 22.765], [7.721, 8.0, 24.156], [6.355, 5.924, 17.076], [8.825, 4.626, 20.464], [3.726, 1.001, 22.577], [2.219, 4.961, 18.731], [6.574, 6.251, 24.58], [3.767, 9.753, 24.534], [8.663, 8.031, 20.456], [3.725, 8.005, 22.577], [3.431, 8.034, 20.435], [7.723, 1.001, 24.154], [1.002, 1.0, 22.773], [10.389, 9.748, 23.058], [9.87, 4.951, 18.834], [6.14, 6.262, 19.163], [4.74, 4.572, 18.783], [5.136, 2.75, 23.055], [7.323, 1.288, 19.182], [10.114, 6.295, 20.993], [9.672, 2.744, 20.81], [1.0, 4.501, 22.777], [1.326, 6.248, 24.595], [3.769, 6.251, 24.531], [10.003, 7.924, 18.926], [6.574, 9.752, 24.582], [3.598, 6.283, 16.754], [10.155, 9.685, 20.893], [8.971, 4.507, 22.572], [3.722, 4.505, 22.574], [9.015, 6.25, 24.536], [4.951, 2.815, 20.896], [1.002, 7.995, 22.775], [6.048, 9.68, 19.146], [5.135, 9.752, 23.059], [0.84, 6.344, 19.329], [5.993, 9.908, 17.209], [6.251, 8.002, 22.765], [2.41, 2.731, 20.259], [5.414, 8.056, 15.456], [3.393, 0.081, 12.965], [0.721, 2.789, 18.071], [0.273, 1.249, 15.771], [5.578, 0.034, 14.304], [4.203, 1.096, 16.322], [8.329, 0.102, 16.439], [2.827, 3.86, 16.585], [9.004, 6.881, 16.89], [2.31, 6.257, 20.821], [0.214, 1.933, 13.433], [7.986, 8.191, 15.213], [8.726, 8.593, 13.048], [4.956, 8.413, 12.406], [8.183, 0.782, 13.814]]}, "structure_after_r2SCAN": {"cell_angstrom": [10.5, 10.5, 30.0], "elements": "O O O O O Si Si O O O O O O O Si O O Si O O O Si Si Si Si O O Si O O O Si O Si O O O O O O O Si O O O Si O Si O O Si Si O O Si O Si O O Si Si O O O Si O Si O O Si O Si O O O O Hf Hf O Hf Hf O O O O O O O O Hf O O Hf Hf O Hf O Hf Hf O O O Hf O Hf Hf O Hf O Hf O O O O Hf O Hf Hf O Hf O Hf O Hf O O O O O O O O O O O O O O O Hf Hf Hf O O O Ba Sr Ba O O Ba Ba O Sr O Ba O Ba O O", "tags": "0001000011000001111000010111010011111001001001101011111011010011100111102112122122111112222121222111112112221121221212221112111222121122212121121111111111111111", "positions_angstrom": [[8.595, 2.858, 5.405], [7.49, 2.323, 7.715], [4.572, 2.184, 8.0], [2.761, 2.706, 13.172], [8.938, 7.068, 8.657], [7.246, 3.088, 6.306], [4.482, 1.883, 6.411], [7.182, 4.684, 6.589], [7.468, 3.786, 11.827], [1.384, 0.593, 17.694], [0.291, 10.341, 8.07], [3.583, 8.041, 5.953], [9.866, 8.601, 6.364], [5.073, 6.066, 6.518], [10.054, 2.414, 6.007], [10.112, 4.772, 11.84], [2.176, 5.224, 12.535], [4.071, 2.643, 9.483], [3.155, 1.242, 9.825], [5.875, 2.416, 5.726], [7.478, 7.368, 6.555], [3.532, 6.531, 6.557], [8.811, 2.454, 8.638], [1.675, 5.538, 17.073], [6.568, 6.095, 7.092], [8.872, 3.742, 9.637], [2.223, 9.344, 10.547], [5.884, 3.267, 11.808], [2.935, 6.519, 8.078], [3.43, 4.168, 9.739], [10.207, 0.818, 5.669], [3.209, 9.513, 6.541], [4.762, 4.347, 12.21], [0.805, 8.989, 11.291], [0.656, 9.985, 12.511], [5.451, 2.67, 10.351], [9.013, 1.145, 9.58], [2.65, 5.409, 5.744], [6.499, 6.269, 8.713], [3.995, 4.747, 14.573], [4.184, 0.282, 6.166], [2.167, 3.931, 6.285], [1.239, 5.735, 10.032], [8.343, 9.506, 8.182], [10.048, 2.59, 7.617], [7.6, 6.968, 9.684], [5.877, 2.073, 12.861], [9.527, 10.202, 9.08], [8.16, 6.051, 10.869], [0.786, 3.398, 5.581], [3.402, 4.189, 13.172], [0.616, 10.776, 16.255], [10.017, 9.242, 10.286], [4.829, 9.771, 10.074], [0.962, 5.779, 11.646], [2.064, 4.099, 7.919], [3.33, 10.085, 9.588], [0.197, 6.09, 16.834], [1.741, 9.798, 5.945], [8.666, 4.537, 11.035], [8.673, 8.107, 7.388], [3.147, 9.31, 8.143], [0.658, 7.397, 11.831], [-0.308, 9.527, 16.739], [5.696, 9.05, 11.274], [3.262, 2.797, 5.88], [2.335, 5.307, 8.99], [6.893, 8.182, 10.472], [1.679, 10.65, 15.027], [6.473, 0.638, 13.353], [6.645, 10.187, 11.993], [0.245, 10.005, 6.48], [3.025, 2.967, 24.591], [6.893, 6.53, 20.746], [6.893, 9.938, 20.664], [0.584, 2.966, 24.651], [8.218, 1.057, 20.474], [1.733, 4.716, 24.226], [8.233, 8.216, 22.637], [0.164, 9.798, 18.908], [9.645, 6.465, 23.127], [8.274, 9.971, 24.587], [4.146, 6.406, 20.935], [5.188, 3.117, 17.095], [1.409, 8.13, 18.947], [4.1, 9.962, 20.987], [9.28, 0.824, 18.804], [8.273, 2.97, 24.589], [5.832, 2.968, 24.644], [1.732, 1.216, 24.224], [5.513, 1.218, 22.826], [6.54, 4.424, 19.478], [6.979, 4.718, 24.218], [5.263, 2.938, 19.1], [0.584, 9.964, 24.65], [9.646, 2.968, 23.121], [8.236, 1.224, 22.633], [2.754, 4.75, 20.458], [2.789, 1.279, 20.571], [6.699, 8.157, 18.851], [4.02, 1.199, 18.994], [4.184, 8.172, 19.099], [1.732, 8.215, 24.227], [1.611, 10.176, 20.359], [4.26, 4.84, 16.578], [4.394, 6.468, 23.117], [5.509, 4.718, 22.827], [6.98, 8.217, 24.219], [5.73, 6.105, 17.171], [8.15, 4.841, 20.532], [2.985, 1.218, 22.639], [1.556, 5.202, 18.733], [5.833, 6.468, 24.642], [3.026, 9.97, 24.596], [8.0, 8.243, 20.506], [2.984, 8.222, 22.64], [2.751, 8.247, 20.497], [6.982, 1.218, 24.216], [0.261, 1.217, 22.835], [9.648, 9.966, 23.12], [9.186, 5.18, 18.883], [5.467, 6.466, 19.272], [4.066, 4.772, 18.85], [4.395, 2.968, 23.118], [6.658, 1.513, 19.267], [9.425, 6.524, 21.038], [8.991, 2.96, 20.867], [0.259, 4.718, 22.84], [0.586, 6.465, 24.657], [3.028, 6.468, 24.593], [9.343, 8.144, 18.939], [5.833, 9.969, 24.645], [2.955, 6.462, 16.72], [9.46, 9.886, 20.942], [8.23, 4.724, 22.634], [2.982, 4.722, 22.637], [8.274, 6.467, 24.598], [4.232, 3.022, 20.956], [0.261, 8.212, 22.838], [5.377, 9.889, 19.225], [4.394, 9.969, 23.121], [0.175, 6.565, 19.384], [5.387, 10.068, 17.27], [5.51, 8.219, 22.828], [1.724, 2.946, 20.279], [4.977, 8.164, 15.494], [3.149, 0.146, 13.002], [0.057, 3.019, 18.156], [-0.345, 1.56, 15.898], [5.302, 0.117, 14.329], [3.684, 1.247, 16.363], [7.756, 0.266, 16.534], [2.205, 4.048, 16.597], [8.302, 6.915, 17.014], [1.606, 6.456, 20.874], [0.04, 1.951, 13.525], [7.495, 8.274, 15.271], [8.694, 8.674, 13.319], [4.728, 8.438, 12.346], [7.977, 0.722, 13.915]]}, "run_times": ["melt and quench of 2 cells with the learned potential PET-MAD, 64 runs (160 atoms): 3,698 to 8,943 s each on 4 vCPUs (AMD EPYC, Intel Xeon).", "r²SCAN relaxation, 128 runs (160 atoms): 133 to 767 s each on 16 vCPUs (AMD EPYC, Intel Xeon).", "HSE06 single point, 4 runs (160 atoms): 456 to 1,087 s each on 16 vCPUs (AMD EPYC, Intel Xeon)."]}